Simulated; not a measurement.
{"formula": "MgCr2(PO4)2", "space_group": "P-1", "property": "relaxed structure and formation energy", "method": {"name": "r²SCAN+U (U = 1 eV on Cr)", "program": "dft", "known_error": "On oxides and halides with a U in our tests, it missed measured formation enthalpies by 0.03 eV per atom and volumes by 1% on average. Its competing phases and elements may have used any of our builds. Put on one zero, their energies agreed within 0.13 meV per atom in nine of ten, but about one magnetic run in fifty ended in another state."}, "notes": ["A learned potential took the relaxation's first steps, and DFT finished it. No distortion of lower symmetry was looked for, except any that an order of spins or orbitals brings, so the crystal may be unstable against one.", "The hull is built from a list of measured and predicted phases of these elements, in the same method. Most of those were relaxed by a learned potential and then loosely by DFT, which in a few left the potential's cell as it was.", "The energies of the metals with a U, and of O₂, F₂ and Cl₂, each have a shift that is fitted to measured formation enthalpies.", "A label such as Mg1 counts that element's sites, in the structure's order.", "The formation energy is relative to hcp Mg, Cr's fitted energy, black P (measured enthalpies usually start from red P or else from white P, which lies higher) and O₂'s fitted energy.", "Its gap is called direct or indirect in the zone of the magnetic cell, which is twice as large as the crystal's primitive cell and folds its bands.", "In our tests on oxides, the gap in r²SCAN with a U missed measured ones by 0.5 eV on average, and was about as often too wide as too narrow.", "r²SCAN+U can choose the wrong magnetic order, or give one to a crystal that really has none.", "With a U, an order of the d orbitals can distort a crystal far more than it really does."], "caution": "Some of these results are doubtful; see the notes after them.", "structure": {"cell": {"a": 5.015, "b": 9.02, "c": 13.887, "alpha": 91.07, "beta": 97.38, "gamma": 104.66}, "sites": [["Mg", "2i", 0.163, 0.3273, 0.1209], ["Mg", "2i", 0.2533, 0.8354, 0.6168], ["Cr", "1a", 0, 0, 0], ["Cr", "1g", 0, 0.5, 0.5], ["Cr", "2i", 0.3576, 0.7292, 0.2328], ["Cr", "2i", 0.3662, 0.7339, 0.0289], ["Cr", "2i", 0.3957, 0.2311, 0.5348], ["P", "2i", 0.1333, 0.9284, 0.3886], ["P", "2i", 0.2345, 0.4284, 0.8844], ["P", "2i", 0.377, 0.4267, 0.356], ["P", "2i", 0.4218, 0.9296, 0.8556], ["O", "2i", 0.0641, 0.3845, 0.7872], ["O", "2i", 0.1057, 0.368, 0.4018], ["O", "2i", 0.1565, 0.3203, 0.9675], ["O", "2i", 0.1637, 0.8104, 0.4655], ["O", "2i", 0.1693, 0.0559, 0.6148], ["O", "2i", 0.2102, 0.8842, 0.2924], ["O", "2i", 0.2119, 0.5907, 0.9142], ["O", "2i", 0.2183, 0.8771, 0.935], ["O", "2i", 0.2839, 0.8523, 0.7601], ["O", "2i", 0.3113, 0.1181, 0.1033], ["O", "2i", 0.3366, 0.0876, 0.4191], ["O", "2i", 0.3431, 0.3524, 0.2565], ["O", "2i", 0.3934, 0.6171, 0.5698], ["O", "2i", 0.4498, 0.5702, 0.1228], ["O", "2i", 0.456, 0.6043, 0.3558], ["O", "2i", 0.4774, 0.1064, 0.8606]], "relaxed_in": "r²SCAN+U (U = 1 eV on Cr)", "before_relaxation": {"source": "a calculated one from the Materials Project", "space_group": "C2/c", "cell": {"a": 17.745, "b": 5.057, "c": 16.488, "beta": 120.16}, "sites": [["Mg", "8f", 0.1398, 0.2141, 0.125], ["Cr", "4c", 0.25, 0.25, 0], ["Cr", "4e", 0, 0.1833, 0.25], ["Cr", "8f", 0.1006, 0.2361, 0.4693], ["P", "8f", 0.0169, 0.2914, 0.607], ["P", "8f", 0.213, 0.2233, 0.3576], ["O", "8f", 0.0257, 0.3988, 0.1201], ["O", "8f", 0.033, 0.1473, 0.6936], ["O", "8f", 0.077, 0.2488, 0.9785], ["O", "8f", 0.0882, 0.1893, 0.5843], ["O", "8f", 0.1249, 0.2318, 0.3584], ["O", "8f", 0.2024, 0.2856, 0.2636], ["O", "8f", 0.2257, 0.0756, 0.5626], ["O", "8f", 0.2424, 0.4452, 0.1055]]}}, "values": {"formation_energy_eV_per_atom": -2.457, "energy_above_hull_meV_per_atom": 81, "band_gap_eV": 1.92, "gap_is_direct": false, "least_direct_gap_eV": 1.93, "density_g_per_cm3": 3.51, "volume_Å3_per_atom": 11.57, "magnetic_order": "antiferromagnetic", "kind_of_order_is_decided_in_this_method": true, "net_moment_μB_per_formula_unit": 0.0, "dimensions_of_bonding": 3, "is_polar": false, "nearest_neighbours_Å": {"P–O": 1.49, "Cr–O": 1.96, "Mg–O": 1.96}, "neighbours": {"Mg1": "6 O at 1.96 to 2.33 Å", "Mg2": "6 O at 1.98 to 2.36 Å", "Cr1 and Cr2": "6 O (4 at 2.00 to 2.09 and 2 at 2.78 to 2.86 Å) [CrO₄ square, angles 80 to 100°; 2 more O at 3.21 to 3.24 Å]", "Cr3": "5 O at 1.96 to 2.24 Å and 1 Cr at 2.84 Å", "Cr4": "7 O (4 at 1.98 to 2.07 and 3 at 2.55 to 2.74 Å) and 1 Cr at 2.84 Å", "Cr5": "7 O (5 at 1.99 to 2.33 and 2 at 2.71 to 2.73 Å) [1 more O at 3.26 Å]", "P1, P2, P3 and P4": "4 O at 1.49 to 1.60 Å", "O1 and O6": "1 P at 1.49 to 1.51 Å and 1 Cr at 1.96 to 2.08 Å (P–O–Cr 124 to 141°)", "O2 and O10": "1 P at 1.55 Å, 2 Cr (1 at 2.00 to 2.04 and 1 at 2.71 to 2.74 Å) and 1 Mg at 2.21 to 2.22 Å", "O3": "1 P at 1.55 Å, 1 Mg at 2.12 Å and 3 Cr (1 at 2.55, 1 at 2.56 and 1 at 2.86 Å)", "O4": "1 P at 1.54 Å, 1 Mg at 2.09 Å and 3 Cr (1 at 2.33, 1 at 2.73 and 1 at 2.78 Å)", "O5, O7 and O11": "1 P at 1.55 Å, 1 Cr at 1.98 to 2.12 Å and 1 Mg at 2.12 to 2.19 Å", "O8, O13 and O14": "1 P at 1.58 to 1.60 Å, 2 Cr at 2.02 to 2.24 Å and 1 Mg at 2.29 to 2.36 Å", "O9 and O12": "1 P at 1.49 Å and 1 Mg at 1.96 to 1.98 Å", "O15 and O16": "1 P at 1.55 Å and 2 Cr at 2.02 to 2.14 Å"}, "shortest_distances_of_other_pairs_Å": {"Cr–P": 2.92, "Mg–Cr": 3.05}, "lowest_mixture_of_other_formulas": [{"formula": "Mg3Cr4(PO4)6", "space_group": "P-1", "share_of_atoms": 0.569, "formation_energy_eV_per_atom": -2.644, "structure_is_from": "OQMD"}, {"formula": "Cr2O3", "space_group": "R-3c", "share_of_atoms": 0.231, "formation_energy_eV_per_atom": -2.375, "structure_is_from": "the Materials Project"}, {"formula": "Mg2P2O7", "space_group": "P2_1/c", "share_of_atoms": 0.169, "formation_energy_eV_per_atom": -2.866, "structure_is_from": "the Materials Project"}, {"formula": "P", "share_of_atoms": 0.031}], "energy_above_that_mixture_meV_per_atom": 81}, "notes_on_the_results": {"notes": ["The crystal's relaxation began in space group C2/c with 52 atoms in the primitive cell, and didn't keep that symmetry.", "Through its 6 O, Mg1 shares faces with 2 Cr, an edge with 1 Cr, and corners with 2 Cr and 6 P. Through its 6 O, Mg2 shares faces with 2 Cr, an edge with 1 Cr, and corners with 1 Cr and 6 P. Through its 5 to 7 O, each Cr shares faces with 0 to 2 Mg, edges with 0 to 1 Mg, 1 to 4 Cr and 0 to 2 P, and corners with 0 to 1 Mg, 0 to 3 Cr and 3 to 6 P. Through their 4 O, P1, P3 and P4 each share an edge with 1 Cr, and corners with 3 Mg and 4 Cr. Through its 4 O, P2 shares an edge with 1 Cr, and corners with 3 Mg and 5 Cr.", "No other structure of this formula was found to lie lower.", "Occupations of the d shells' natural orbitals, out of 1 for each spin, with U = 1 eV on Cr: Cr1, majority 0.99 × 3, 0.94, 0.23 and minority 0.17, 0.06, 0.05, 0.04, 0.03; Cr2, majority 0.99 × 3, 0.94, 0.23 and minority 0.16, 0.06, 0.05, 0.04, 0.03; Cr3, majority 0.99, 0.98, 0.97 × 2, 0.19 and minority 0.14, 0.08, 0.05 × 2, 0.04; Cr5, majority 0.99 × 3, 0.96, 0.21 and minority 0.15, 0.08, 0.05, 0.04, 0.03. Other sites are left out.", "The electrons with a U may settle in several states, and this is the lowest that a search found in this cell. The orbitals with a U have less symmetry than the starting structure, and the atoms were free to follow."]}, "run_times": {"relaxation_and_ground_state": ["The learned potential PET-OMat, first guess at the structure, which DFT may not use (52 atoms): 10 s on 4 vCPUs (Intel Xeon).", "r²SCAN+U single point, 3 runs (52 atoms, spin-polarised): from 42 s (24 k-points) to 2.4 min (80 k-points) on 4 vCPUs, summing to 4.1 min.", "r²SCAN+U search for the lowest filling of the orbitals (52 atoms, 5 k-points, spin-polarised, light settings): 1.9 min on 4 vCPUs (AMD EPYC 9R45).", "r²SCAN+U search for the lowest filling of the orbitals, 2 runs (spin-polarised, light settings): 79 s (52 atoms, 6 k-points) and 1.9 min (104 atoms, 4 k-points) on 16 vCPUs.", "r²SCAN+U relaxation, 2 runs (52 atoms, 24 k-points, spin-polarised): 6 s (6 steps) and 7 s (7 steps) on one H100 GPU.", "r²SCAN+U single point, 152 runs (spin-polarised): from 10 s (52 atoms, 24 k-points, light settings) to 6.7 min (104 atoms, 48 k-points) on 16 vCPUs, summing to 2.2 h.", "r²SCAN+U relaxation, 9 runs (spin-polarised): from 36 s (52 atoms, 24 k-points, 8 steps) to 13 min (104 atoms, 12 k-points, 16 steps) on 16 vCPUs, summing to 27 min.", "r²SCAN+U single point with band energies, 2 runs (104 atoms, 40 k-points, spin-polarised): 3.7 min (bands at 46 k-points) and 9.4 min (bands at 67 k-points) on 16 vCPUs.", "Together these used 48 vCPU-hours and 12 s of an H100."]}}